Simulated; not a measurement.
{"formula": "CaP4O11", "space_group": "Cmce", "property": "spin–orbit splittings at the band edges", "method": {"name": "r²SCAN with spin–orbit coupling", "program": "dft", "known_error": "In our tests on 11 semiconductors with no atom heavier than tellurium, r²SCAN's split-off energies were typically 5% under the measured ones (in Carrier and Wei, arXiv:cond-mat/0403409), while its gaps are usually too narrow, and its spin splittings have had only one test against measurement (Sakano et al., arXiv:1205.3005)."}, "notes": ["The bands, and so the gap, were made self-consistent with spin–orbit coupling, with no atom moved.", "The crystal has an inversion, which with time reversal keeps every level twofold, so no band's spins are split.", "The remaining notes are on the crystal's structure and ground state.", "The gap in r²SCAN is typically 20 to 30% too narrow, by our tests."], "structure": {"cell": {"a": 12.715, "b": 12.182, "c": 12.708}, "sites": [["Ca", "8f", 0, 0.2335, 0.0281], ["P", "8d", 0.1792, 0, 0], ["P", "8f", 0, 0.094, 0.2876], ["P", "16g", 0.1736, 0.0619, 0.6622], ["O", "8e", 0.25, 0.3905, 0.25], ["O", "8f", 0, 0.1339, 0.3969], ["O", "8f", 0, 0.1667, 0.1958], ["O", "16g", 0.0979, 0.0096, 0.2697], ["O", "16g", 0.1251, 0.1047, 0.9788], ["O", "16g", 0.1266, 0.1502, 0.601], ["O", "16g", 0.2386, 0.0238, 0.403]], "relaxed_in": "r²SCAN", "starting_structure": "a calculated one from the Materials Project"}, "values": {"r²SCAN_gap_without_the_coupling_eV": 6.27, "r²SCAN_gap_with_the_coupling_eV": 6.27, "valence_top_at": "Γ", "conduction_bottom_at": "Γ", "valence_spin_splitting_meV": 0, "valence_spin_splitting_coefficient_α_eV_Å": 0, "conduction_spin_splitting_meV": 0, "conduction_spin_splitting_coefficient_α_eV_Å": 0}, "ground_state": {"method": "r²SCAN", "program": "dft", "energy_above_hull_meV_per_atom": 0, "magnetic_order": "none"}, "notes_on_the_results": {"notes": ["Without the coupling, neither edge is a threefold level that lies clear of the other bands, so no split-off energy is given."]}, "run_times": {"this_property": ["r²SCAN+SOC single point with band energies (64 atoms, 16 k-points, with a search for the band edges over many further k-points): 55 s on 16 vCPUs (AMD EPYC)."]}}